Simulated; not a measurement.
{"material": "amorphous Sr₀.₈Nb₀.₂O₁.₃ on 4H-SiC", "family": "amorphous insulators on GaN and silicon carbide", "design": {"channel": "4H-SiC", "host": "Sr", "guest": "Nb", "share": 0.2, "nitrogen": 0}, "what": "one periodic stack of amorphous Sr₀.₈Nb₀.₂O₁.₃ and 4H-SiC(0001), with two interfaces", "formula": "Nb8Sr32C120H24O64Si120", "method": "Quenched from the melt with the learned potential PET-MAD, and partly relaxed in r²SCAN with the channel's inner planes held. The barriers use this stack's line-up, HSE06 edges for the channel, and dielectric-dependent PBE0 edges for the vibrating glass. The channel is two mirrored halves, whose backs are capped with hydrogen and face each other across a gap.", "check_against_measurements": {"summary": "Barriers for holes were compared with 18 photoemission values from three groups, mostly of simple oxides on GaN. A change of insulator within one group's values was 0.63 eV off, against 1.03 eV for predicting no change, but among the metal oxides alone it was hardly better than predicting no change. Barriers for electrons failed the same check (1.6 eV off, no better than no change), and oxynitrides, the interface's own dipole and the other properties are unchecked.", "properties": {"barrier for holes": {"bar": "missed, with an error in a change of 0.63 eV, where 0.5 was allowed and predicting no change gives 1.03", "least_change_taken_as_resolved": "0.65 eV"}}, "failed": {"barrier for electrons": "an error in a change of 1.63 eV, against a bar of 0.50 and 1.60 for predicting no change"}}, "known_limit": "Against 12 measured cases on GaN and SiC, ten of this method's conduction edges were within about 0.8 eV, as often high as low. MgO's was about 3 eV too low, and that of an oxide of Al and Ti 1.5 eV too high. So a change in the barrier for electrons between insulators was no better than predicting none.", "caveats": ["By our own rule, a cell is partly crystallised if its cations' strongest Bragg peak is over half a perfect crystal's. Glassy ones have 0.15 to 0.4 of it, and some lie between.", "The hybrid's gaps of these glasses can miss those of real films by about 2 eV either way. Silica's is 9.9 eV against a measured 8.9 (Afanas'ev and Stesmans, 2000), and MgO's barriers on GaN are 2.3 eV for holes and 0.1 for electrons, against a measured 1.2 and 2.8 (Supardan and colleagues, 2019)."], "quench_ps": 13.8, "partly_crystallised": false, "strongest_bragg_peak_of_the_cations": 0.397, "barriers_ev": {"electrons": -0.598, "holes": 2.492}, "r2scan_gap_at_one_k_point_ev": 1.694, "largest_force_left_ev_angstrom": 0.115, "structure_from_learned_potential": {"lattice_angstrom": [[9.228, 5.328, 0.0], [-9.228, 5.328, 0.0], [0.0, 0.0, 48.89]], "sites_fractional": [["Si", 0.0029, 0.5011, 0.5611], ["Si", 0.1672, 0.8347, 0.5523], ["Si", 0.999, 0.0049, 0.5625], ["Si", 0.1642, 0.3324, 0.5605], ["Si", 0.3379, 0.6737, 0.5593], ["Si", 0.3317, 0.1674, 0.5618], ["Si", 0.4982, 0.5047, 0.5631], ["Si", 0.6622, 0.8388, 0.562], ["Si", 0.502, 0.0016, 0.561], ["Si", 0.6664, 0.3387, 0.5624], ["Si", 0.8324, 0.668, 0.562], ["Si", 0.8373, 0.1689, 0.5606], ["C", 0.1676, 0.6682, 0.5467], ["C", 0.3354, 0.0023, 0.5476], ["C", 0.1655, 0.166, 0.548], ["C", 0.3317, 0.5021, 0.5482], ["C", 0.501, 0.8384, 0.5464], ["C", 0.4985, 0.3358, 0.5488], ["C", 0.6663, 0.6706, 0.5491], ["C", 0.8333, 0.0003, 0.5481], ["C", 0.6678, 0.17, 0.5489], ["C", 0.8348, 0.5028, 0.5485], ["C", 0.9999, 0.8372, 0.5486], ["C", 0.0004, 0.3351, 0.547], ["Si", 0.1666, 0.6659, 0.508], ["Si", 0.3348, 0.0013, 0.5084], ["Si", 0.1662, 0.1668, 0.5094], ["Si", 0.3335, 0.5, 0.5095], ["Si", 0.5011, 0.8344, 0.5087], ["Si", 0.4998, 0.3344, 0.51], ["Si", 0.666, 0.6668, 0.5101], ["Si", 0.8334, 0.0, 0.5095], ["Si", 0.6672, 0.1675, 0.5098], ["Si", 0.8326, 0.4997, 0.5097], ["Si", 0.9988, 0.8342, 0.5087], ["Si", 0.9996, 0.3333, 0.509], ["C", 0.1667, 0.5, 0.4963], ["C", 0.3333, 0.8333, 0.4963], ["C", 0.1667, 1.0, 0.4963], ["C", 0.3333, 0.3333, 0.4963], ["C", 0.5, 0.6667, 0.4963], ["C", 0.5, 0.1667, 0.4963], ["C", 0.6667, 0.5, 0.4963], ["C", 0.8333, 0.8333, 0.4963], ["C", 0.6667, 1.0, 0.4963], ["C", 0.8333, 0.3333, 0.4963], ["C", 0.0, 0.6667, 0.4963], ["C", 0.0, 0.1667, 0.4963], ["Si", 0.1667, 0.5, 0.4575], ["Si", 0.3333, 0.8333, 0.4575], ["Si", 0.1667, 1.0, 0.4575], ["Si", 0.3333, 0.3333, 0.4575], ["Si", 0.5, 0.6667, 0.4575], ["Si", 0.5, 0.1667, 0.4575], ["Si", 0.6667, 0.5, 0.4575], ["Si", 0.8333, 0.8333, 0.4575], ["Si", 0.6667, 1.0, 0.4575], ["Si", 0.8333, 0.3333, 0.4575], ["Si", 0.0, 0.6667, 0.4575], ["Si", 0.0, 0.1667, 0.4575], ["C", 0.1667, 0.6667, 0.4446], ["C", 0.3333, 0.0, 0.4446], ["C", 0.1667, 0.1667, 0.4446], ["C", 0.3333, 0.5, 0.4446], ["C", 0.5, 0.8333, 0.4446], ["C", 0.5, 0.3333, 0.4446], ["C", 0.6667, 0.6667, 0.4446], ["C", 0.8333, 0.0, 0.4446], ["C", 0.6667, 0.1667, 0.4446], ["C", 0.8333, 0.5, 0.4446], ["C", 0.0, 0.8333, 0.4446], ["C", 0.0, 0.3333, 0.4446], ["Si", 0.1667, 0.6667, 0.406], ["Si", 0.3333, 0.0, 0.406], ["Si", 0.1667, 0.1667, 0.406], ["Si", 0.3333, 0.5, 0.406], ["Si", 0.5, 0.8333, 0.406], ["Si", 0.5, 0.3333, 0.406], ["Si", 0.6667, 0.6667, 0.406], ["Si", 0.8333, 0.0, 0.406], ["Si", 0.6667, 0.1667, 0.406], ["Si", 0.8333, 0.5, 0.406], ["Si", 0.0, 0.8333, 0.406], ["Si", 0.0, 0.3333, 0.406], ["C", 1.0, 0.5, 0.3933], ["C", 0.1667, 0.8333, 0.3933], ["C", 0.0, 0.0, 0.3933], ["C", 0.1667, 0.3333, 0.3933], ["C", 0.3333, 0.6667, 0.3933], ["C", 0.3333, 0.1667, 0.3933], ["C", 0.5, 0.5, 0.3933], ["C", 0.6667, 0.8333, 0.3933], ["C", 0.5, 1.0, 0.3933], ["C", 0.6667, 0.3333, 0.3933], ["C", 0.8333, 0.6667, 0.3933], ["C", 0.8333, 0.1667, 0.3933], ["Si", 1.0, 0.5, 0.3545], ["Si", 0.1667, 0.8333, 0.3545], ["Si", 0.0, 0.0, 0.3545], ["Si", 0.1667, 0.3333, 0.3545], ["Si", 0.3333, 0.6667, 0.3545], ["Si", 0.3333, 0.1667, 0.3545], ["Si", 0.5, 0.5, 0.3545], ["Si", 0.6667, 0.8333, 0.3545], ["Si", 0.5, 1.0, 0.3545], ["Si", 0.6667, 0.3333, 0.3545], ["Si", 0.8333, 0.6667, 0.3545], ["Si", 0.8333, 0.1667, 0.3545], ["C", 0.1667, 0.6667, 0.3416], ["C", 0.3333, 0.0, 0.3416], ["C", 0.1667, 0.1667, 0.3416], ["C", 0.3333, 0.5, 0.3416], ["C", 0.5, 0.8333, 0.3416], ["C", 0.5, 0.3333, 0.3416], ["C", 0.6667, 0.6667, 0.3416], ["C", 0.8333, 0.0, 0.3416], ["C", 0.6667, 0.1667, 0.3416], ["C", 0.8333, 0.5, 0.3416], ["C", 0.0, 0.8333, 0.3416], ["C", 0.0, 0.3333, 0.3416], ["H", 0.1667, 0.6667, 0.3197], ["H", 0.3333, 0.0, 0.3197], ["H", 0.1667, 0.1667, 0.3197], ["H", 0.3333, 0.5, 0.3197], ["H", 0.5, 0.8333, 0.3197], ["H", 0.5, 0.3333, 0.3197], ["H", 0.6667, 0.6667, 0.3197], ["H", 0.8333, 0.0, 0.3197], ["H", 0.6667, 0.1667, 0.3197], ["H", 0.8333, 0.5, 0.3197], ["H", 0.0, 0.8333, 0.3197], ["H", 0.0, 0.3333, 0.3197], ["Si", 0.9985, 0.5031, 0.0107], ["Si", 0.1663, 0.8387, 0.0001], ["Si", 0.0025, 0.0017, 0.9974], ["Si", 0.1637, 0.3326, 0.999], ["Si", 0.3226, 0.6583, 0.999], ["Si", 0.3374, 0.1669, 0.9993], ["Si", 0.4925, 0.4957, 0.9982], ["Si", 0.6631, 0.8291, 0.997], ["Si", 0.4962, 0.9929, 0.9997], ["Si", 0.6683, 0.3425, 0.9994], ["Si", 0.8406, 0.6751, 0.9996], ["Si", 0.8275, 0.1703, 0.9973], ["C", 0.1654, 0.6711, 0.0139], ["C", 0.3333, 0.9993, 0.0132], ["C", 0.1668, 0.1672, 0.0118], ["C", 0.3285, 0.4974, 0.0128], ["C", 0.4958, 0.8257, 0.0122], ["C", 0.5001, 0.3355, 0.0129], ["C", 0.6661, 0.6649, 0.0111], ["C", 0.832, 0.0021, 0.0101], ["C", 0.6635, 0.1688, 0.0118], ["C", 0.8331, 0.5054, 0.0141], ["C", 0.0017, 0.839, 0.0133], ["C", 0.9968, 0.3335, 0.0129], ["Si", 0.1681, 0.669, 0.0527], ["Si", 0.3335, 0.0004, 0.0513], ["Si", 0.167, 0.1666, 0.0506], ["Si", 0.3334, 0.4995, 0.051], ["Si", 0.4998, 0.8315, 0.0508], ["Si", 0.4996, 0.3334, 0.0511], ["Si", 0.6662, 0.6667, 0.0504], ["Si", 0.8326, 0.9999, 0.05], ["Si", 0.6655, 0.1664, 0.0507], ["Si", 0.8318, 0.5009, 0.0528], ["Si", 0.0003, 0.8354, 0.0514], ["Si", 0.9993, 0.3316, 0.0522], ["C", 0.1667, 0.5, 0.0643], ["C", 0.3333, 0.8333, 0.0643], ["C", 0.1667, 1.0, 0.0643], ["C", 0.3333, 0.3333, 0.0643], ["C", 0.5, 0.6667, 0.0643], ["C", 0.5, 0.1667, 0.0643], ["C", 0.6667, 0.5, 0.0643], ["C", 0.8333, 0.8333, 0.0643], ["C", 0.6667, 1.0, 0.0643], ["C", 0.8333, 0.3333, 0.0643], ["C", 0.0, 0.6667, 0.0643], ["C", 0.0, 0.1667, 0.0643], ["Si", 0.1667, 0.5, 0.103], ["Si", 0.3333, 0.8333, 0.103], ["Si", 0.1667, 1.0, 0.103], ["Si", 0.3333, 0.3333, 0.103], ["Si", 0.5, 0.6667, 0.103], ["Si", 0.5, 0.1667, 0.103], ["Si", 0.6667, 0.5, 0.103], ["Si", 0.8333, 0.8333, 0.103], ["Si", 0.6667, 1.0, 0.103], ["Si", 0.8333, 0.3333, 0.103], ["Si", 0.0, 0.6667, 0.103], ["Si", 0.0, 0.1667, 0.103], ["C", 0.1667, 0.6667, 0.1159], ["C", 0.3333, 0.0, 0.1159], ["C", 0.1667, 0.1667, 0.1159], ["C", 0.3333, 0.5, 0.1159], ["C", 0.5, 0.8333, 0.1159], ["C", 0.5, 0.3333, 0.1159], ["C", 0.6667, 0.6667, 0.1159], ["C", 0.8333, 0.0, 0.1159], ["C", 0.6667, 0.1667, 0.1159], ["C", 0.8333, 0.5, 0.1159], ["C", 0.0, 0.8333, 0.1159], ["C", 0.0, 0.3333, 0.1159], ["Si", 0.1667, 0.6667, 0.1545], ["Si", 0.3333, 0.0, 0.1545], ["Si", 0.1667, 0.1667, 0.1545], ["Si", 0.3333, 0.5, 0.1545], ["Si", 0.5, 0.8333, 0.1545], ["Si", 0.5, 0.3333, 0.1545], ["Si", 0.6667, 0.6667, 0.1545], ["Si", 0.8333, 0.0, 0.1545], ["Si", 0.6667, 0.1667, 0.1545], ["Si", 0.8333, 0.5, 0.1545], ["Si", 0.0, 0.8333, 0.1545], ["Si", 0.0, 0.3333, 0.1545], ["C", 1.0, 0.5, 0.1673], ["C", 0.1667, 0.8333, 0.1673], ["C", 0.0, 0.0, 0.1673], ["C", 0.1667, 0.3333, 0.1673], ["C", 0.3333, 0.6667, 0.1673], ["C", 0.3333, 0.1667, 0.1673], ["C", 0.5, 0.5, 0.1673], ["C", 0.6667, 0.8333, 0.1673], ["C", 0.5, 1.0, 0.1673], ["C", 0.6667, 0.3333, 0.1673], ["C", 0.8333, 0.6667, 0.1673], ["C", 0.8333, 0.1667, 0.1673], ["Si", 1.0, 0.5, 0.206], ["Si", 0.1667, 0.8333, 0.206], ["Si", 0.0, 0.0, 0.206], ["Si", 0.1667, 0.3333, 0.206], ["Si", 0.3333, 0.6667, 0.206], ["Si", 0.3333, 0.1667, 0.206], ["Si", 0.5, 0.5, 0.206], ["Si", 0.6667, 0.8333, 0.206], ["Si", 0.5, 1.0, 0.206], ["Si", 0.6667, 0.3333, 0.206], ["Si", 0.8333, 0.6667, 0.206], ["Si", 0.8333, 0.1667, 0.206], ["C", 0.1667, 0.6667, 0.2189], ["C", 0.3333, 0.0, 0.2189], ["C", 0.1667, 0.1667, 0.2189], ["C", 0.3333, 0.5, 0.2189], ["C", 0.5, 0.8333, 0.2189], ["C", 0.5, 0.3333, 0.2189], ["C", 0.6667, 0.6667, 0.2189], ["C", 0.8333, 0.0, 0.2189], ["C", 0.6667, 0.1667, 0.2189], ["C", 0.8333, 0.5, 0.2189], ["C", 0.0, 0.8333, 0.2189], ["C", 0.0, 0.3333, 0.2189], ["H", 0.1667, 0.6667, 0.2408], ["H", 0.3333, 0.0, 0.2408], ["H", 0.1667, 0.1667, 0.2408], ["H", 0.3333, 0.5, 0.2408], ["H", 0.5, 0.8333, 0.2408], ["H", 0.5, 0.3333, 0.2408], ["H", 0.6667, 0.6667, 0.2408], ["H", 0.8333, 0.0, 0.2408], ["H", 0.6667, 0.1667, 0.2408], ["H", 0.8333, 0.5, 0.2408], ["H", 0.0, 0.8333, 0.2408], ["H", 0.0, 0.3333, 0.2408], ["O", 0.8145, 0.1231, 0.8042], ["O", 0.027, 0.6684, 0.9209], ["Nb", 0.784, 0.933, 0.804], ["Sr", 0.4587, 0.3316, 0.6257], ["O", 0.0133, 0.5398, 0.7229], ["Sr", 0.9955, 0.1875, 0.7596], ["O", 0.1396, 0.3276, 0.9663], ["O", 0.5368, 0.0092, 0.906], ["O", 0.8923, 0.9224, 0.7744], ["O", 0.4582, 0.5057, 0.758], ["O", 0.7003, 0.7596, 0.8265], ["Sr", 0.5096, 0.1857, 0.6897], ["O", 0.1649, 0.2039, 0.6418], ["O", 0.8537, 0.168, 0.5936], ["Sr", 0.7008, 0.1928, 0.6252], ["O", 0.8331, 0.194, 0.9644], ["O", 0.4954, 0.9986, 0.5946], ["O", 0.0745, 0.838, 0.721], ["O", 0.6427, 0.853, 0.5946], ["O", 0.7141, 0.31, 0.9029], ["Sr", 0.7574, 0.7874, 0.6273], ["Nb", 0.0357, 0.834, 0.9367], ["O", 0.8049, 0.0719, 0.8817], ["Sr", 0.2659, 0.5278, 0.7345], ["Sr", 0.4048, 0.8802, 0.7628], ["O", 0.7105, 0.1594, 0.7111], ["O", 0.8116, 0.3019, 0.8524], ["O", 0.8112, 0.6139, 0.7465], ["Nb", 0.2667, 0.5152, 0.8819], ["O", 0.2281, 0.2363, 0.7761], ["Sr", 0.6743, 0.5717, 0.9376], ["O", 0.3515, 0.1667, 0.9666], ["O", 0.491, 0.5105, 0.5959], ["O", 0.4923, 0.9747, 0.9672], ["O", 0.8479, 0.6833, 0.5947], ["Sr", 0.9317, 0.3097, 0.689], ["Sr", 0.0438, 0.0255, 0.687], ["O", 0.0299, 0.5133, 0.5933], ["O", 0.5608, 0.4092, 0.7983], ["Sr", 0.4439, 0.5949, 0.8044], ["Sr", 0.8338, 0.0135, 0.9349], ["O", 0.8717, 0.4355, 0.7874], ["Sr", 0.2659, 0.2695, 0.9365], ["Nb", 0.0094, 0.6875, 0.7447], ["O", 0.8631, 0.0338, 0.6483], ["O", 0.5121, 0.2987, 0.735], ["Sr", 0.8888, 0.5407, 0.626], ["Sr", 0.8756, 0.8418, 0.8655], ["Sr", 0.5508, 0.1738, 0.9415], ["Sr", 0.9225, 0.5172, 0.8806], ["Sr", 0.6719, 0.7434, 0.7443], ["Sr", 0.0236, 0.4555, 0.9473], ["Sr", 0.6167, 0.9102, 0.6873], ["Sr", 0.0921, 0.5798, 0.8108], ["Sr", 0.3111, 0.9216, 0.882], ["O", 0.8639, 0.8087, 0.9161], ["Sr", 0.2199, 0.8038, 0.6838], ["O", 0.3246, 0.1458, 0.5943], ["Nb", 0.4528, 0.8409, 0.6233], ["O", 0.0904, 0.7677, 0.7791], ["O", 0.5234, 0.9945, 0.6501], ["O", 0.4725, 0.4832, 0.9653], ["O", 0.9708, 0.6909, 0.8446], ["O", 0.2707, 0.0375, 0.6728], ["O", 0.0796, 0.2628, 0.7164], ["O", 0.9682, 0.0097, 0.8283], ["O", 0.9667, 0.755, 0.6561], ["O", 0.869, 0.6868, 0.9668], ["Nb", 0.9996, 0.1709, 0.6234], ["O", 0.764, 0.8131, 0.7004], ["O", 0.0108, 0.9932, 0.9636], ["O", 0.3158, 0.703, 0.8892], ["O", 0.4159, 0.1218, 0.782], ["O", 0.1517, 0.3153, 0.5935], ["O", 0.173, 0.9838, 0.9139], ["O", 0.2769, 0.6339, 0.9671], ["O", 0.3952, 0.7812, 0.7179], ["O", 0.6038, 0.8504, 0.7833], ["Sr", 0.4505, 0.7865, 0.9368], ["O", 0.5209, 0.0883, 0.8542], ["Sr", 0.172, 0.9535, 0.6264], ["Sr", 0.7965, 0.6194, 0.6892], ["O", 0.675, 0.3868, 0.6596], ["O", 0.9787, 0.3272, 0.6401], ["O", 0.6592, 0.8204, 0.9635], ["O", 0.1604, 0.8369, 0.9669], ["Sr", 0.1505, 0.0046, 0.7974], ["Nb", 0.6766, 0.1509, 0.8798], ["Nb", 0.4314, 0.3129, 0.7683], ["O", 0.6676, 0.3475, 0.5956], ["O", 0.394, 0.475, 0.9001], ["O", 0.9941, 0.0065, 0.5965], ["O", 0.3466, 0.6963, 0.5919], ["Sr", 0.7512, 0.3429, 0.7452], ["O", 0.2599, 0.7629, 0.6359], ["Sr", 0.9827, 0.2259, 0.8467], ["O", 0.0844, 0.4007, 0.8974], ["Sr", 0.2245, 0.5106, 0.6237], ["Sr", 0.6462, 0.2277, 0.8132], ["Sr", 0.809, 0.6158, 0.8035], ["O", 0.2737, 0.6313, 0.779], ["O", 0.6933, 0.3809, 0.9671], ["O", 0.5054, 0.7281, 0.644], ["O", 0.2325, 0.4782, 0.8435]]}, "structure_after_r2scan": {"lattice_angstrom": [[9.228, 5.328, 0.0], [-9.228, 5.328, 0.0], [0.0, 0.0, 48.89]], "sites_fractional": [["Si", 0.0039, 0.5003, 0.5609], ["Si", 0.1674, 0.8333, 0.5523], ["Si", 0.9995, 0.0028, 0.562], ["Si", 0.1645, 0.3306, 0.5604], ["Si", 0.3383, 0.6723, 0.559], ["Si", 0.3321, 0.1661, 0.5616], ["Si", 0.4985, 0.5032, 0.5628], ["Si", 0.6621, 0.8373, 0.5617], ["Si", 0.5015, 0.9999, 0.5612], ["Si", 0.6672, 0.3372, 0.5623], ["Si", 0.8333, 0.6662, 0.5614], ["Si", 0.838, 0.1674, 0.5608], ["C", 0.1681, 0.6672, 0.5466], ["C", 0.3356, 0.0012, 0.5477], ["C", 0.1662, 0.1651, 0.5479], ["C", 0.3318, 0.5005, 0.5482], ["C", 0.5011, 0.8373, 0.5465], ["C", 0.4993, 0.3348, 0.549], ["C", 0.6667, 0.6696, 0.5491], ["C", 0.8333, 0.999, 0.5481], ["C", 0.6682, 0.1685, 0.5493], ["C", 0.8353, 0.501, 0.5484], ["C", 0.0001, 0.8357, 0.5483], ["C", 0.0007, 0.3337, 0.5472], ["Si", 0.1667, 0.6658, 0.5079], ["Si", 0.3346, 0.0008, 0.5083], ["Si", 0.1663, 0.1666, 0.5094], ["Si", 0.3334, 0.4997, 0.5095], ["Si", 0.5011, 0.8343, 0.5087], ["Si", 0.4998, 0.3342, 0.51], ["Si", 0.666, 0.6667, 0.51], ["Si", 0.8333, 0.9998, 0.5095], ["Si", 0.6673, 0.167, 0.5099], ["Si", 0.8328, 0.4992, 0.5097], ["Si", 0.9991, 0.834, 0.5085], ["Si", 0.9995, 0.333, 0.5091], ["C", 0.1667, 0.5, 0.4963], ["C", 0.3333, 0.8333, 0.4963], ["C", 0.1667, 1.0, 0.4963], ["C", 0.3333, 0.3333, 0.4963], ["C", 0.5, 0.6667, 0.4963], ["C", 0.5, 0.1667, 0.4963], ["C", 0.6667, 0.5, 0.4963], ["C", 0.8333, 0.8333, 0.4963], ["C", 0.6667, 1.0, 0.4963], ["C", 0.8333, 0.3333, 0.4963], ["C", 0.0, 0.6667, 0.4963], ["C", 0.0, 0.1667, 0.4963], ["Si", 0.1667, 0.5, 0.4575], ["Si", 0.3333, 0.8333, 0.4575], ["Si", 0.1667, 1.0, 0.4575], ["Si", 0.3333, 0.3333, 0.4575], ["Si", 0.5, 0.6667, 0.4575], ["Si", 0.5, 0.1667, 0.4575], ["Si", 0.6667, 0.5, 0.4575], ["Si", 0.8333, 0.8333, 0.4575], ["Si", 0.6667, 1.0, 0.4575], ["Si", 0.8333, 0.3333, 0.4575], ["Si", 0.0, 0.6667, 0.4575], ["Si", 0.0, 0.1667, 0.4575], ["C", 0.1667, 0.6667, 0.4446], ["C", 0.3333, 0.0, 0.4446], ["C", 0.1667, 0.1667, 0.4446], ["C", 0.3333, 0.5, 0.4446], ["C", 0.5, 0.8333, 0.4446], ["C", 0.5, 0.3333, 0.4446], ["C", 0.6667, 0.6667, 0.4446], ["C", 0.8333, 0.0, 0.4446], ["C", 0.6667, 0.1667, 0.4446], ["C", 0.8333, 0.5, 0.4446], ["C", 0.0, 0.8333, 0.4446], ["C", 0.0, 0.3333, 0.4446], ["Si", 0.1667, 0.6667, 0.406], ["Si", 0.3333, 0.0, 0.406], ["Si", 0.1667, 0.1667, 0.406], ["Si", 0.3333, 0.5, 0.406], ["Si", 0.5, 0.8333, 0.406], ["Si", 0.5, 0.3333, 0.406], ["Si", 0.6667, 0.6667, 0.406], ["Si", 0.8333, 0.0, 0.406], ["Si", 0.6667, 0.1667, 0.406], ["Si", 0.8333, 0.5, 0.406], ["Si", 0.0, 0.8333, 0.406], ["Si", 0.0, 0.3333, 0.406], ["C", 1.0, 0.5, 0.3933], ["C", 0.1667, 0.8333, 0.3933], ["C", 0.0, 0.0, 0.3933], ["C", 0.1667, 0.3333, 0.3933], ["C", 0.3333, 0.6667, 0.3933], ["C", 0.3333, 0.1667, 0.3933], ["C", 0.5, 0.5, 0.3933], ["C", 0.6667, 0.8333, 0.3933], ["C", 0.5, 1.0, 0.3933], ["C", 0.6667, 0.3333, 0.3933], ["C", 0.8333, 0.6667, 0.3933], ["C", 0.8333, 0.1667, 0.3933], ["Si", 1.0, 0.5, 0.3545], ["Si", 0.1667, 0.8333, 0.3545], ["Si", 0.0, 0.0, 0.3545], ["Si", 0.1667, 0.3333, 0.3545], ["Si", 0.3333, 0.6667, 0.3545], ["Si", 0.3333, 0.1667, 0.3545], ["Si", 0.5, 0.5, 0.3545], ["Si", 0.6667, 0.8333, 0.3545], ["Si", 0.5, 1.0, 0.3545], ["Si", 0.6667, 0.3333, 0.3545], ["Si", 0.8333, 0.6667, 0.3545], ["Si", 0.8333, 0.1667, 0.3545], ["C", 0.1667, 0.6667, 0.3416], ["C", 0.3333, 0.0, 0.3416], ["C", 0.1667, 0.1667, 0.3416], ["C", 0.3333, 0.5, 0.3416], ["C", 0.5, 0.8333, 0.3416], ["C", 0.5, 0.3333, 0.3416], ["C", 0.6667, 0.6667, 0.3416], ["C", 0.8333, 0.0, 0.3416], ["C", 0.6667, 0.1667, 0.3416], ["C", 0.8333, 0.5, 0.3416], ["C", 0.0, 0.8333, 0.3416], ["C", 0.0, 0.3333, 0.3416], ["H", 0.1667, 0.6667, 0.3197], ["H", 0.3333, 0.0, 0.3197], ["H", 0.1667, 0.1667, 0.3197], ["H", 0.3333, 0.5, 0.3197], ["H", 0.5, 0.8333, 0.3197], ["H", 0.5, 0.3333, 0.3197], ["H", 0.6667, 0.6667, 0.3197], ["H", 0.8333, 0.0, 0.3197], ["H", 0.6667, 0.1667, 0.3197], ["H", 0.8333, 0.5, 0.3197], ["H", 0.0, 0.8333, 0.3197], ["H", 0.0, 0.3333, 0.3197], ["Si", 0.999, 0.5013, 0.0103], ["Si", 0.1653, 0.8349, 0.0003], ["Si", 0.0039, 0.9996, 0.9974], ["Si", 0.1661, 0.33, 0.999], ["Si", 0.3207, 0.6547, 0.9999], ["Si", 0.3417, 0.1658, 0.999], ["Si", 0.4934, 0.4966, 0.9986], ["Si", 0.6651, 0.8278, 0.9981], ["Si", 0.4935, 0.9866, 0.9997], ["Si", 0.6686, 0.3403, 0.9998], ["Si", 0.8397, 0.6718, 0.9999], ["Si", 0.8271, 0.1667, 0.9975], ["C", 0.1649, 0.6692, 0.0144], ["C", 0.3329, 0.9965, 0.013], ["C", 0.1693, 0.1649, 0.0113], ["C", 0.3286, 0.4952, 0.0131], ["C", 0.496, 0.8228, 0.0125], ["C", 0.5011, 0.3351, 0.0129], ["C", 0.667, 0.6635, 0.0116], ["C", 0.834, 0.0009, 0.0102], ["C", 0.662, 0.165, 0.0114], ["C", 0.8335, 0.5029, 0.0142], ["C", 0.0012, 0.8364, 0.0132], ["C", 0.9974, 0.3314, 0.0123], ["Si", 0.1676, 0.6686, 0.0529], ["Si", 0.3331, 0.9998, 0.0512], ["Si", 0.1678, 0.1662, 0.0505], ["Si", 0.3334, 0.499, 0.0512], ["Si", 0.4996, 0.8307, 0.0509], ["Si", 0.4997, 0.3333, 0.0511], ["Si", 0.6665, 0.6662, 0.0506], ["Si", 0.8331, 0.9998, 0.0501], ["Si", 0.6648, 0.1655, 0.0505], ["Si", 0.8321, 0.5006, 0.0528], ["Si", 0.0002, 0.835, 0.0514], ["Si", 0.9995, 0.3318, 0.0521], ["C", 0.1667, 0.5, 0.0643], ["C", 0.3333, 0.8333, 0.0643], ["C", 0.1667, 1.0, 0.0643], ["C", 0.3333, 0.3333, 0.0643], ["C", 0.5, 0.6667, 0.0643], ["C", 0.5, 0.1667, 0.0643], ["C", 0.6667, 0.5, 0.0643], ["C", 0.8333, 0.8333, 0.0643], ["C", 0.6667, 1.0, 0.0643], ["C", 0.8333, 0.3333, 0.0643], ["C", 0.0, 0.6667, 0.0643], ["C", 0.0, 0.1667, 0.0643], ["Si", 0.1667, 0.5, 0.103], ["Si", 0.3333, 0.8333, 0.103], ["Si", 0.1667, 1.0, 0.103], ["Si", 0.3333, 0.3333, 0.103], ["Si", 0.5, 0.6667, 0.103], ["Si", 0.5, 0.1667, 0.103], ["Si", 0.6667, 0.5, 0.103], ["Si", 0.8333, 0.8333, 0.103], ["Si", 0.6667, 1.0, 0.103], ["Si", 0.8333, 0.3333, 0.103], ["Si", 0.0, 0.6667, 0.103], ["Si", 0.0, 0.1667, 0.103], ["C", 0.1667, 0.6667, 0.1159], ["C", 0.3333, 0.0, 0.1159], ["C", 0.1667, 0.1667, 0.1159], ["C", 0.3333, 0.5, 0.1159], ["C", 0.5, 0.8333, 0.1159], ["C", 0.5, 0.3333, 0.1159], ["C", 0.6667, 0.6667, 0.1159], ["C", 0.8333, 0.0, 0.1159], ["C", 0.6667, 0.1667, 0.1159], ["C", 0.8333, 0.5, 0.1159], ["C", 0.0, 0.8333, 0.1159], ["C", 0.0, 0.3333, 0.1159], ["Si", 0.1667, 0.6667, 0.1545], ["Si", 0.3333, 0.0, 0.1545], ["Si", 0.1667, 0.1667, 0.1545], ["Si", 0.3333, 0.5, 0.1545], ["Si", 0.5, 0.8333, 0.1545], ["Si", 0.5, 0.3333, 0.1545], ["Si", 0.6667, 0.6667, 0.1545], ["Si", 0.8333, 0.0, 0.1545], ["Si", 0.6667, 0.1667, 0.1545], ["Si", 0.8333, 0.5, 0.1545], ["Si", 0.0, 0.8333, 0.1545], ["Si", 0.0, 0.3333, 0.1545], ["C", 1.0, 0.5, 0.1673], ["C", 0.1667, 0.8333, 0.1673], ["C", 0.0, 0.0, 0.1673], ["C", 0.1667, 0.3333, 0.1673], ["C", 0.3333, 0.6667, 0.1673], ["C", 0.3333, 0.1667, 0.1673], ["C", 0.5, 0.5, 0.1673], ["C", 0.6667, 0.8333, 0.1673], ["C", 0.5, 1.0, 0.1673], ["C", 0.6667, 0.3333, 0.1673], ["C", 0.8333, 0.6667, 0.1673], ["C", 0.8333, 0.1667, 0.1673], ["Si", 1.0, 0.5, 0.206], ["Si", 0.1667, 0.8333, 0.206], ["Si", 0.0, 0.0, 0.206], ["Si", 0.1667, 0.3333, 0.206], ["Si", 0.3333, 0.6667, 0.206], ["Si", 0.3333, 0.1667, 0.206], ["Si", 0.5, 0.5, 0.206], ["Si", 0.6667, 0.8333, 0.206], ["Si", 0.5, 1.0, 0.206], ["Si", 0.6667, 0.3333, 0.206], ["Si", 0.8333, 0.6667, 0.206], ["Si", 0.8333, 0.1667, 0.206], ["C", 0.1667, 0.6667, 0.2189], ["C", 0.3333, 0.0, 0.2189], ["C", 0.1667, 0.1667, 0.2189], ["C", 0.3333, 0.5, 0.2189], ["C", 0.5, 0.8333, 0.2189], ["C", 0.5, 0.3333, 0.2189], ["C", 0.6667, 0.6667, 0.2189], ["C", 0.8333, 0.0, 0.2189], ["C", 0.6667, 0.1667, 0.2189], ["C", 0.8333, 0.5, 0.2189], ["C", 0.0, 0.8333, 0.2189], ["C", 0.0, 0.3333, 0.2189], ["H", 0.1667, 0.6667, 0.2408], ["H", 0.3333, 0.0, 0.2408], ["H", 0.1667, 0.1667, 0.2408], ["H", 0.3333, 0.5, 0.2408], ["H", 0.5, 0.8333, 0.2408], ["H", 0.5, 0.3333, 0.2408], ["H", 0.6667, 0.6667, 0.2408], ["H", 0.8333, 0.0, 0.2408], ["H", 0.6667, 0.1667, 0.2408], ["H", 0.8333, 0.5, 0.2408], ["H", 0.0, 0.8333, 0.2408], ["H", 0.0, 0.3333, 0.2408], ["O", 0.8015, 0.0637, 0.8025], ["O", 0.0241, 0.6539, 0.9195], ["Nb", 0.7706, 0.8728, 0.8053], ["Sr", 0.4625, 0.3303, 0.6249], ["O", 0.0064, 0.4736, 0.7266], ["Sr", 0.9764, 0.0836, 0.7541], ["O", 0.1436, 0.3204, 0.9662], ["O", 0.5554, 0.9857, 0.9083], ["O", 0.8705, 0.8339, 0.7775], ["O", 0.435, 0.4362, 0.7594], ["O", 0.6858, 0.7098, 0.8298], ["Sr", 0.5175, 0.1684, 0.6886], ["O", 0.1695, 0.1927, 0.6415], ["O", 0.8558, 0.164, 0.594], ["Sr", 0.7031, 0.1884, 0.6249], ["O", 0.829, 0.1856, 0.9643], ["O", 0.4946, 0.9949, 0.5951], ["O", 0.0568, 0.7648, 0.717], ["O", 0.6422, 0.8514, 0.5947], ["O", 0.7297, 0.2842, 0.9027], ["Sr", 0.767, 0.7872, 0.6257], ["Nb", 0.0272, 0.8138, 0.9371], ["O", 0.8131, 0.0426, 0.881], ["Sr", 0.2486, 0.4679, 0.7362], ["Sr", 0.3923, 0.8217, 0.7647], ["O", 0.7068, 0.1235, 0.7098], ["O", 0.8159, 0.2677, 0.8516], ["O", 0.7983, 0.5552, 0.7443], ["Nb", 0.2652, 0.4799, 0.8827], ["O", 0.2056, 0.1563, 0.7757], ["Sr", 0.668, 0.5494, 0.9382], ["O", 0.3666, 0.1664, 0.9664], ["O", 0.4912, 0.509, 0.5958], ["O", 0.4835, 0.9577, 0.9673], ["O", 0.8504, 0.6792, 0.5941], ["Sr", 0.9314, 0.2616, 0.6879], ["Sr", 0.0516, 0.0027, 0.6837], ["O", 0.0328, 0.5132, 0.5932], ["O", 0.5418, 0.3506, 0.7998], ["Sr", 0.4297, 0.5345, 0.8064], ["Sr", 0.8314, 0.0017, 0.9351], ["O", 0.8564, 0.3911, 0.7888], ["Sr", 0.2435, 0.2264, 0.9366], ["Nb", 0.9972, 0.6277, 0.7437], ["O", 0.8712, 0.0312, 0.649], ["O", 0.4963, 0.2317, 0.7374], ["Sr", 0.8873, 0.5347, 0.6251], ["Sr", 0.8724, 0.8033, 0.8674], ["Sr", 0.5744, 0.1644, 0.9431], ["Sr", 0.9314, 0.4857, 0.8801], ["Sr", 0.6485, 0.6773, 0.7452], ["Sr", 0.0266, 0.4426, 0.9482], ["Sr", 0.6178, 0.8808, 0.6882], ["Sr", 0.0802, 0.5304, 0.8112], ["Sr", 0.319, 0.8947, 0.8871], ["O", 0.8551, 0.79, 0.9172], ["Sr", 0.2428, 0.7888, 0.6838], ["O", 0.326, 0.1441, 0.5942], ["Nb", 0.4648, 0.8346, 0.6226], ["O", 0.0927, 0.718, 0.7764], ["O", 0.5366, 0.984, 0.6505], ["O", 0.476, 0.4923, 0.9657], ["O", 0.9718, 0.6564, 0.8424], ["O", 0.2787, 0.0157, 0.6727], ["O", 0.078, 0.2102, 0.7153], ["O", 0.9569, 0.9594, 0.8287], ["O", 0.963, 0.7589, 0.6537], ["O", 0.8661, 0.6808, 0.9668], ["Nb", 0.0061, 0.1654, 0.6227], ["O", 0.7749, 0.8031, 0.7059], ["O", 0.0145, 0.9912, 0.9634], ["O", 0.3229, 0.6707, 0.8901], ["O", 0.4033, 0.0608, 0.785], ["O", 0.1526, 0.3108, 0.5936], ["O", 0.1628, 0.9641, 0.9135], ["O", 0.2702, 0.6265, 0.9681], ["O", 0.3933, 0.7316, 0.719], ["O", 0.5919, 0.7876, 0.784], ["Sr", 0.4557, 0.7617, 0.9392], ["O", 0.5228, 0.0523, 0.8567], ["Sr", 0.1829, 0.9422, 0.6251], ["Sr", 0.8097, 0.6159, 0.6885], ["O", 0.677, 0.3801, 0.6599], ["O", 0.9872, 0.3224, 0.64], ["O", 0.6656, 0.8198, 0.9648], ["O", 0.1554, 0.8275, 0.9668], ["Sr", 0.1377, 0.9352, 0.8013], ["Nb", 0.6855, 0.1209, 0.8805], ["Nb", 0.4125, 0.2458, 0.77], ["O", 0.6701, 0.3453, 0.5957], ["O", 0.3865, 0.4268, 0.8988], ["O", 0.9951, 0.0018, 0.5962], ["O", 0.3492, 0.6936, 0.5918], ["Sr", 0.7418, 0.2873, 0.7465], ["O", 0.2711, 0.758, 0.6361], ["Sr", 0.9791, 0.1831, 0.8439], ["O", 0.0859, 0.3755, 0.8995], ["Sr", 0.2276, 0.508, 0.623], ["Sr", 0.6392, 0.1788, 0.8142], ["Sr", 0.7925, 0.5643, 0.804], ["O", 0.2658, 0.5748, 0.7806], ["O", 0.6962, 0.3784, 0.9674], ["O", 0.5129, 0.7174, 0.6438], ["O", 0.2222, 0.4367, 0.8446]]}, "definitions": "The barrier for holes is the channel's valence edge less the insulator's, and that for electrons is the insulator's conduction edge less the channel's. By our own rule, the glass's valence edge passes over one filled level for every 20 anions, which in oxides usually puts it 0.2 to 0.7 eV under the highest, and with nitrogen can put it further. Its conduction edge passes over up to as many empty levels that are spread over fewer than ten atoms.", "run_times": ["r²SCAN and HSE06 on the channel's crystal (8 atoms): 8 s on 16 vCPUs (Intel Xeon).", "melt, quench and vibrations of the glass with PET-MAD, 6 runs (92 atoms): 644 to 1,434 s each on 4 vCPUs (AMD EPYC, Intel Xeon).", "r²SCAN relaxation of the glass in the DFT code, 6 runs (92 atoms): 172 to 766 s each on 16 vCPUs (AMD EPYC, Intel Xeon).", "levels of the glass in the DFT code, once with HSE06 and twice with dielectric-dependent PBE0, 6 runs (92 atoms): 350 to 508 s each on 16 vCPUs (AMD EPYC, Intel Xeon).", "melt and quench of the insulator on the channel with PET-MAD, 10 runs (272 atoms): 1,213 to 1,842 s each on 16 vCPUs (AMD EPYC).", "r²SCAN relaxation of the stack in the DFT code, 10 runs (368 atoms): 256 to 598 s each on 16 vCPUs (AMD EPYC, Intel Xeon)."]}